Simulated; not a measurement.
{"formula": "Sr2GeSe4", "space_group": "Ama2", "property": "point defect", "of": {"defect": "La on Sr's site", "site": ["Sr", "4a", 0, 0, 0]}, "method": {"name": "HSE06 supercell at one k-point, with the atoms held where r²SCAN+rVV10 left them after a search in PBEsol, and corrected for its size", "program": "VASP 6.6.1, with our DFT code for the band gap and the permittivities, and pydefect 0.10.1 for the correction", "known_error": "Twenty donors' levels were 0.13 eV from measured ones on average, but the eight deeper than 0.1 eV were 0.3 off and the worst 1.2."}, "notes": ["Charges from +1 to −1 were calculated, in a supercell of 56 atoms whose images lie 12.7 Å apart. There, at one mean-value k-point, away from Γ, VASP relaxed 13 defect structures with PBEsol, and then, with r²SCAN+rVV10, the best at each charge that the defect held. A relaxation stops, often at its first step in the second functional, once it is predicted to gain under 4 meV more in the first or 8 meV in the second, and that gain is counted. One that runs out of steps may have up to 50 meV left. The size correction (after Kumagai and Oba) uses a static permittivity of 10.8 to 11.2 by axis. Of two sites it is on the one that is lowest at a charge of +1, by 0.25 eV in PBEsol. Its other charges were started only there, and on another site its levels may differ.", "VASP then ran HSE06 on four of the defect's structures and on the perfect cell, with the atoms held. Those are the states that were stable in r²SCAN or might become so, with any other spin that lay lowest in PBEsol but that neither of the two could hold, and the hybrid hasn't tested any other charge. The valence-band top is the perfect cell's highest level, moved by r²SCAN's step from its k-point to the true top, and the gap of 2.7 eV is HSE06's by our DFT code.", "This La has its usual valence at a charge of +1, so at −1 the last electrons may be trapped on the host's atoms beside it. Only the nearest neighbours are listed, so longer bonds may be left out.", "The remaining notes are on the crystal's structure and ground state.", "The gap in r²SCAN+rVV10 is typically 20 to 30% too narrow, by our tests."], "caution": "Some of these results are doubtful; see the notes after them.", "values": {"host_band_gap_eV": 2.7, "stable_charges": null, "transition_levels": [{"charges": "+1/-1", "above_valence_band_eV": null, "below_conduction_band_eV": null}]}, "structure": {"cell": {"a": 10.277, "b": 10.537, "c": 7.426}, "sites": [["Sr", "4a", 0, 0, 0], ["Sr", "4b", 0.25, 0.1921, 0.4456], ["Ge", "4b", 0.25, 0.2749, 0.9635], ["Se", "4b", 0.25, 0.0763, 0.8119], ["Se", "4b", 0.25, 0.4312, 0.7342], ["Se", "8c", 0.0605, 0.2828, 0.1435]], "relaxed_in": "r²SCAN+rVV10", "starting_structure": "a measured one from the Crystallography Open Database"}, "ground_state": {"method": "r²SCAN+rVV10", "program": "our DFT code", "energy_above_hull_meV_per_atom": 0, "magnetic_order": "none"}, "notes_on_the_results": {"notes": ["As the Fermi level rises through the gap, the defect's charge seems to go from +1 to −1. (+1/−1) isn't settled: at a charge of 0, the study in r²SCAN, with self-interaction taken out, traps its electron, and the hybrid binds it less than that study does, and by under 0.6 eV if at all, on a structure from that study. Whatever that state's energy, the charges +1 and −1 cross 2.47 eV above the valence-band top and 0.23 eV below the conduction-band bottom, so the donor level is at least that deep. The charge of −1 may not be stable at all, since the state at a charge of 0 may lie lower.", "Counting from the valence-band top, the study from r²SCAN+rVV10's energies, in the same gap, has (+1/0) at 2.29 eV; (0/−1) unsettled at 2.53 eV. That study's energy at a charge of 0 isn't plain r²SCAN's, whose self-interaction tends to spread a carrier. The trapped electron's energy is taken from its orbital, as calculated in the same structure without that carrier. Not all of that study's levels are settled.", "At a charge of +1, it has 8 Se at 2.99 to 3.39 Å, where Sr had 8 Se at 3.03 to 3.55 Å. At a charge of −1, it has 8 Se at 2.84 to 3.36 Å, where Sr had 8 Se at 3.03 to 3.55 Å, and lies 0.3 Å off the site.", "With self-interaction taken out, the study in r²SCAN traps an electron 0.42 eV from the conduction-band bottom, at a charge of 0. Methods can differ by half an eV or more on such a carrier, even on one structure.", "Where La has a partly filled d or f shell, its levels are less sure, since its structures and spins come from semilocal functionals, and a hybrid too can misplace such a shell. At a charge of −1 the extra electrons spread widely from each of the search's usual starting structures that settled in PBEsol, whose conduction band lies too low. So four distorted starting structures were relaxed again at a k-point where that band lies 0.35 eV higher. The lowest structure that kept those electrons localised was relaxed in r²SCAN+rVV10 at the usual k-point, and kept them there too.", "These further numbers aren't settled. A state at a charge of 0 isn't counted, since a carrier is bound less than in r²SCAN with its self-interaction taken out. If it is counted, then by HSE06's own states, at +1, 0 and −1, the metastable (+1/0) lies 0.12 eV below the conduction-band bottom.", "HSE06 often makes so wide a gap too narrow, by a few tenths of an eV or, in the widest, by over 2 eV, so levels may lie further from one edge or both than is given, and one just inside the true gap may be missed."]}, "run_times": {"this_property": ["Our DFT code, r²SCAN single point, 2 runs (14 atoms): 21 s (32 k-points) and 46 s (96 k-points) on 4 vCPUs (Intel Xeon Platinum 8488C).", "Our DFT code, r²SCAN single point with band energies (14 atoms, 32 k-points, bands at 54 k-points): 19 s on 16 vCPUs (AMD EPYC).", "Our DFT code, r²SCAN single point with band energies, 2 runs (14 atoms): 19 s (32 k-points, bands at 8 k-points) and 31 s (63 k-points, bands at 4 k-points) on 4 vCPUs (AMD EPYC).", "Our DFT code, HSE06 single point with band energies (14 atoms, 32 k-points, bands at 1 k-point): 2.8 min on 16 vCPUs (AMD EPYC).", "Our DFT code, r²SCAN DFPT Γ-point phonons, permittivity and Born charges with their ground state (14 atoms, 48 k-points, further k-points of its own for the field's response): 1.7 min on 16 vCPUs (AMD EPYC).", "pydefect, finite-size charge corrections, 19 runs: 2 to 3 s each on 4 vCPUs, summing to 41 s.", "Its runs, timed or not, include those on the perfect crystal, and the semilocal search for the defect's structures."]}}